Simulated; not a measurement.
{"formula": "Ti", "space_group": "P6_3/mmc", "property": "dilute substitutional solute", "of": {"solute": "Sr"}, "method": {"name": "r²SCAN supercell, relaxed in a fixed cell and corrected for its strain", "program": "dft", "known_error": "In pure non-magnetic metals, plain r²SCAN missed 22 measured heats of solution by 0.13 eV on average and up to 0.5, 32 changes of volume by 0.6 Å³ and up to 3.8, with transition metals' the worst, and 18 bindings with a vacancy by 0.07 eV and up to 0.2, and all three heats at saturation were 0.3 to 0.7 eV too high."}, "notes": ["Those differ slightly, which adds to the error of any difference between the runs, and can by itself fail a check.", "One atom of Sr took the place of one of Ti in a supercell of 48 atoms that repeats every 9.3 Å, and the atoms were relaxed in the fixed cell.", "No site between the atoms was calculated. Each relaxation kept its starting symmetry, so a lower form with less would have been missed. Zero-point motion and the entropy of vibrations are left out.", "The remaining notes are on the crystal's structure and ground state.", "A real form can lie above another if it is made at high pressure or temperature. DFT can also misrank two forms, as r²SCAN puts rutile above anatase, and hcp Co above bcc."], "caution": "Some of these results are doubtful; see the notes after them.", "values": {"replaces": "Ti", "heat_of_solution_from_its_element_eV": 3.29, "heat_of_solution_at_saturation_eV": 3.29, "change_of_volume_Å3_per_solute_atom": 14.7, "strongest_binding_with_a_neighbouring_vacancy_eV": 1.22}, "structure": {"cell": {"a": 2.936, "c": 4.638}, "sites": [["Ti", "2c", "1/3", "2/3", 0.25]], "relaxed_in": "r²SCAN", "starting_structure": "a measured one from the Crystallography Open Database"}, "ground_state": {"method": "r²SCAN", "program": "dft", "energy_above_hull_meV_per_atom": 22, "magnetic_order": "none"}, "notes_on_the_results": {"notes": ["Its heat of solution is 3.29 eV, counted from fcc Sr (space group Fm-3m, ferromagnetic in r²SCAN, unlike the real metal; the moments lower it by about 8 meV per atom). None of the compounds of Sr that were calculated would form first, so the heat at saturation is the same. The higher that is, the less dissolves.", "Relaxing moves the nearest atoms: 12 Ti by 0.12 Å outwards on average. By the cell's stress and the host's bulk modulus, each atom of Sr would swell the crystal by 14.7 Å³, or 85% of a mean atom's volume. For the fixed cell's strain, 0.06 eV has been taken off its energy there. For so large a misfit, larger cells changed the heats by up to 0.2 eV in our tests. No moment was put on the solute.", "Its binding energy with a vacancy of Ti at 2.87 Å is 1.22 eV, so they attract. There the Sr moves 1.48 Å towards the empty site, which is 52% of the way. With other neighbours it is 1.16 eV for Ti at 2.94 Å. Each is counted from the solute and the vacancy in cells of their own, with every cell corrected for its strain.", "With the vacancy, the cell has a net moment of 1.0 μB, which the real crystal may lack, and the binding energy is that of this magnetic state.", "The remaining notes are on the crystal's structure and ground state.", "The crystal lies 22 meV per atom above another structure of this formula, one from the Materials Project in space group P6/mmm."]}, "run_times": {"this_property": ["Choice of a supercell: 3 s on 16 vCPUs (AMD EPYC).", "r²SCAN single point, 3 runs (2 atoms, 6,048 k-points): 6 to 9 s each on 4 vCPUs (AMD EPYC), summing to 24 s.", "r²SCAN single point, 6 runs: from 81 s (48 atoms, 3×3×3 k-mesh, spin-polarised) to 7.5 min (47 atoms, 252 k-points, spin-polarised) on 16 vCPUs, summing to 22 min.", "r²SCAN single point, 2 runs (47 atoms, 252 k-points, spin-polarised): 7.4 to 10 min each on 32 vCPUs (AMD EPYC).", "r²SCAN relaxation in a fixed cell, 11 runs (3×3×3 k-mesh): from 38 s (48 atoms, 5 steps) to 9.3 min (47 atoms, spin-polarised, 6 steps) on 16 vCPUs, summing to 26 min.", "r²SCAN single point (47 atoms, 3×3×3 k-mesh, spin-polarised): 22 min on 32 vCPUs (AMD EPYC).", "Together these used 34 vCPU-hours.", "Its runs, timed or not, include those on the perfect crystal, but not any shared ones behind its elements' energies and its competing phases."]}}